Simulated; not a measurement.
{"material": "amorphous Al₀.₇Si₀.₃O₁.₆₅ on Si", "family": "amorphous insulators on silicon, germanium and other cubic channels", "design": {"channel": "Si", "host": "Al", "guest": "Si", "share": 0.3, "nitrogen": 0}, "what": "one periodic stack of amorphous Al₀.₇Si₀.₃O₁.₆₅ and Si(001), with two interfaces", "formula": "Al36O100Si103", "method": "A stack is periodic, with two abrupt interfaces on Si(001), and has no native oxide, interlayer, hydrogen or fixed charge. The insulator has just enough extra anions to take the electrons of the faces' cut bonds. The insulator was melted and quenched between the faces by the learned potential PET-MAD, with every mass set to 25 u, under restraints that keep the channel whole, its back bonds free of anions, the anions apart and the film unpolarised. Then r²SCAN relaxed it for up to about eight steps at one k-point, with the channel's inner planes held, and lined up the two sides by the potentials at their atoms. The insulator's edges are medians over 6 cells of the glass alone, which PET-MAD quenched and r²SCAN relaxed. They are from PBE0 with 1/ε∞ of exact exchange, in one snapshot of PET-MAD's zero-point and 300 K vibrations. The channel's edges are HSE06's at r²SCAN's lattice, with the valence edge raised as spin–orbit coupling raises r²SCAN's. The code is our DFT code, but for the channel's lattice and spin–orbit shift and the glass's ε∞, which are VASP's.", "check_against_measurements": {"summary": "This method failed its check, against internal photoemission from one group on 12 channels and photoemission from seven groups on silicon. Between channels, a change in the insulator's conduction edge over the channel's valence edge was 0.68 eV off (root mean square), where 0.5 was allowed and predicting no change gives 0.70. A change of insulator was 0.69 eV off for electrons, against 0.64, and 0.87 for holes, against 0.92. Without silica, both were about twice as far off as predicting no change. Against internal photoemission, the conduction edges of insulators other than silica lay 0.5 eV too low on silicon, on average, and 0.5 eV too high on germanium. Barriers for holes were 0.7 eV too high on average, and Al₂O₃'s and HfO₂'s on silicon 0.9 to 2.3 eV too high. Nine of the alloy channels weren't compared, SiGe among them. The channel's gap, which the barrier for electrons subtracts, is unchecked, as are the density, the permittivity and the bonds.", "properties": {}}, "caveats": ["The potential feels no long-range field, and it sets where the ions near the interface end up, and so the interface's dipole. Melting eight pairs again in r²SCAN moved their mean barriers by up to 0.7 eV, and the standard errors leave that out.", "A stack has a gap if r²SCAN gives it over 0.3 eV at its one k-point. The others are averaged in, and the mean is unsound if they are the majority.", "By our own rule, a cell is partly crystallised if its cations' strongest Bragg peak is over half a perfect crystal's. Glassy ones have 0.15 to 0.4 of it, and some lie between.", "The hybrid's gaps of these glasses can miss those of real films by about 2 eV either way. Silica's is 9.9 eV against a measured 8.9 (Afanas'ev and Stesmans, 2000)."], "why_null": "On silicon, melts by this potential put the conduction edges of Al₂O₃, AlN and ZrO₂ 0.9 to 1.7 eV below those from internal photoemission, so such melts' barriers are left null where the cations are mostly Al or mostly Zr.", "against_photoemission": "This very pair wasn't compared. In the check's Al₂O₃ on Si, the insulator's conduction edge over the channel's valence edge is 1.37 eV below the median of 4 series of measurements (whose values span 0.6 eV), and the barrier for holes is 1.87 eV above the median of 6 series of measurements (whose values span 1.0 eV). This design may miss by another amount.", "this_stack": {"electron_barrier_ev": null, "hole_barrier_ev": null, "r2scan_gap_at_one_k_point_ev": 1.103}, "mean_of_all_stacks": {"electron_barrier_ev": null, "hole_barrier_ev": null, "percent_with_a_gap": 100.0}, "partly_crystallised": false, "strongest_bragg_peak_of_the_cations": 0.214, "mean_atom_of_the_channel_faces": {"bonds_to_insulator_anions": 2.0, "bonds_to_insulator_cations": 0.0, "bonds_along_the_face": 0.0, "share_with_under_four_bonds": 0.0}, "largest_force_left_ev_angstrom": 0.632, "quench_ps": 13.8, "structure_from_learned_potential": {"lattice_angstrom": [[10.88, 0.0, 0.0], [0.0, 10.88, 0.0], [0.0, 0.0, 32.24]], "sites_fractional": [["Si", 0.0139, 0.0215, 0.4234], ["Si", 0.2339, 0.2216, 0.426], ["Si", 0.02, 0.5286, 0.4229], ["Si", 0.2333, 0.7296, 0.4227], ["Si", 0.5265, 0.0174, 0.4253], ["Si", 0.7289, 0.231, 0.4222], ["Si", 0.5153, 0.5197, 0.4185], ["Si", 0.7267, 0.7196, 0.4186], ["Si", 0.1264, 0.3729, 0.3845], ["Si", 0.3746, 0.1167, 0.3824], ["Si", 0.1256, 0.877, 0.3822], ["Si", 0.3719, 0.6264, 0.3784], ["Si", 0.6212, 0.3706, 0.3793], ["Si", 0.8759, 0.1296, 0.3805], ["Si", 0.6244, 0.8733, 0.3806], ["Si", 0.877, 0.6225, 0.3781], ["Si", 0.0016, 0.254, 0.3388], ["Si", 0.2505, 0.9967, 0.3383], ["Si", 0.9995, 0.7539, 0.3379], ["Si", 0.2488, 0.4951, 0.3385], ["Si", 0.4945, 0.2469, 0.3382], ["Si", 0.7518, 0.9993, 0.3385], ["Si", 0.4977, 0.7526, 0.3374], ["Si", 0.75, 0.4953, 0.3374], ["Si", 0.125, 0.125, 0.2953], ["Si", 0.375, 0.375, 0.2953], ["Si", 0.125, 0.625, 0.2953], ["Si", 0.375, 0.875, 0.2953], ["Si", 0.625, 0.125, 0.2953], ["Si", 0.875, 0.375, 0.2953], ["Si", 0.625, 0.625, 0.2953], ["Si", 0.875, 0.875, 0.2953], ["Si", 0.0, 0.0, 0.2531], ["Si", 0.25, 0.25, 0.2531], ["Si", 0.0, 0.5, 0.2531], ["Si", 0.25, 0.75, 0.2531], ["Si", 0.5, 0.0, 0.2531], ["Si", 0.75, 0.25, 0.2531], ["Si", 0.5, 0.5, 0.2531], ["Si", 0.75, 0.75, 0.2531], ["Si", 0.125, 0.375, 0.2109], ["Si", 0.375, 0.125, 0.2109], ["Si", 0.125, 0.875, 0.2109], ["Si", 0.375, 0.625, 0.2109], ["Si", 0.625, 0.375, 0.2109], ["Si", 0.875, 0.125, 0.2109], ["Si", 0.625, 0.875, 0.2109], ["Si", 0.875, 0.625, 0.2109], ["Si", 0.0, 0.25, 0.1687], ["Si", 0.25, 0.0, 0.1687], ["Si", 0.0, 0.75, 0.1687], ["Si", 0.25, 0.5, 0.1687], ["Si", 0.5, 0.25, 0.1687], ["Si", 0.75, 0.0, 0.1687], ["Si", 0.5, 0.75, 0.1687], ["Si", 0.75, 0.5, 0.1687], ["Si", 0.125, 0.125, 0.1265], ["Si", 0.375, 0.375, 0.1265], ["Si", 0.125, 0.625, 0.1265], ["Si", 0.375, 0.875, 0.1265], ["Si", 0.625, 0.125, 0.1265], ["Si", 0.875, 0.375, 0.1265], ["Si", 0.625, 0.625, 0.1265], ["Si", 0.875, 0.875, 0.1265], ["Si", 0.9953, 0.0005, 0.0855], ["Si", 0.246, 0.2592, 0.0843], ["Si", 0.002, 0.4984, 0.0805], ["Si", 0.2483, 0.7489, 0.0855], ["Si", 0.5029, 0.0003, 0.0889], ["Si", 0.7519, 0.2534, 0.082], ["Si", 0.4976, 0.5046, 0.082], ["Si", 0.7489, 0.7505, 0.083], ["Si", 0.1328, 0.3747, 0.034], ["Si", 0.3827, 0.1302, 0.0506], ["Si", 0.1143, 0.8679, 0.0457], ["Si", 0.3709, 0.6359, 0.0396], ["Si", 0.6247, 0.3825, 0.0393], ["Si", 0.8826, 0.124, 0.0399], ["Si", 0.6212, 0.8854, 0.0442], ["Si", 0.8767, 0.632, 0.0392], ["Si", 0.0507, 0.1975, 0.9984], ["Si", 0.2523, 0.9999, 0.0168], ["Si", 0.0158, 0.7413, 0.994], ["Si", 0.2319, 0.5379, 0.9935], ["Si", 0.516, 0.2255, 0.0041], ["Si", 0.7286, 0.0223, 0.0007], ["Si", 0.4624, 0.8043, 0.0035], ["Si", 0.7621, 0.4992, 0.9974], ["O", 0.583, 0.5358, 0.6858], ["O", 0.315, 0.7588, 0.9191], ["O", 0.5021, 0.5929, 0.9158], ["O", 0.5618, 0.2744, 0.5036], ["Al", 0.2507, 0.8363, 0.5769], ["Al", 0.036, 0.3409, 0.7252], ["Al", 0.5941, 0.1088, 0.5184], ["O", 0.1642, 0.4347, 0.8286], ["O", 0.6325, 0.807, 0.5792], ["O", 0.7054, 0.395, 0.6218], ["Si", 0.3274, 0.9462, 0.7268], ["Al", 0.975, 0.8019, 0.805], ["O", 0.8801, 0.1405, 0.6781], ["Al", 0.7802, 0.0592, 0.9096], ["O", 0.2493, 0.9138, 0.6822], ["O", 0.4676, 0.9646, 0.7108], ["O", 0.1644, 0.0959, 0.9899], ["O", 0.5603, 0.1766, 0.8043], ["Si", 0.5485, 0.9344, 0.6694], ["O", 0.3405, 0.904, 0.9858], ["O", 0.6944, 0.0987, 0.7527], ["O", 0.3982, 0.0333, 0.9183], ["Al", 0.739, 0.1224, 0.6993], ["O", 0.3774, 0.6723, 0.7003], ["Si", 0.7389, 0.8951, 0.564], ["O", 0.4588, 0.0926, 0.5485], ["O", 0.7696, 0.977, 0.9551], ["Al", 0.6107, 0.3894, 0.6634], ["O", 0.319, 0.5812, 0.8664], ["O", 0.3228, 0.8398, 0.7612], ["O", 0.1101, 0.815, 0.5557], ["O", 0.7762, 0.772, 0.4616], ["O", 0.8289, 0.4096, 0.5407], ["O", 0.6887, 0.7464, 0.8995], ["O", 0.1915, 0.3778, 0.5995], ["Al", 0.8402, 0.394, 0.5973], ["O", 0.4824, 0.9791, 0.4727], ["O", 0.6224, 0.6185, 0.4311], ["O", 0.9507, 0.4924, 0.6188], ["O", 0.1334, 0.6056, 0.6446], ["O", 0.8537, 0.3993, 0.9773], ["O", 0.0138, 0.9545, 0.808], ["Al", 0.5956, 0.2384, 0.7519], ["Si", 0.3587, 0.2974, 0.6812], ["Al", 0.8977, 0.3249, 0.9324], ["O", 0.6847, 0.3882, 0.8638], ["O", 0.9479, 0.7351, 0.6084], ["Al", 0.6884, 0.0588, 0.8081], ["O", 0.1179, 0.6332, 0.9879], ["Si", 0.5332, 0.6683, 0.6962], ["Al", 0.7233, 0.3151, 0.5121], ["O", 0.2632, 0.9989, 0.5937], ["O", 0.2809, 0.5627, 0.7775], ["Al", 0.1181, 0.5279, 0.7868], ["O", 0.455, 0.4684, 0.4598], ["O", 0.4102, 0.2679, 0.7339], ["O", 0.7079, 0.8767, 0.8117], ["Al", 0.041, 0.3572, 0.8531], ["Al", 0.6571, 0.244, 0.8812], ["Al", 0.8665, 0.1244, 0.5664], ["O", 0.8628, 0.8242, 0.5399], ["Al", 0.9974, 0.6627, 0.7318], ["Si", 0.2855, 0.2107, 0.7611], ["O", 0.0345, 0.4981, 0.7414], ["O", 0.2215, 0.1953, 0.5471], ["O", 0.0893, 0.3714, 0.5243], ["O", 0.2935, 0.5266, 0.9478], ["Al", 0.4827, 0.8223, 0.6003], ["O", 0.543, 0.7793, 0.9623], ["O", 0.9448, 0.9626, 0.4626], ["Si", 0.9827, 0.7424, 0.5595], ["Al", 0.1197, 0.1152, 0.5072], ["O", 0.4764, 0.4267, 0.8191], ["O", 0.0709, 0.681, 0.7903], ["O", 0.6965, 0.5877, 0.9629], ["O", 0.9874, 0.4059, 0.8997], ["O", 0.0795, 0.0939, 0.637], ["Al", 0.3665, 0.8886, 0.4964], ["O", 0.3007, 0.1667, 0.6695], ["O", 0.6526, 0.2678, 0.7012], ["O", 0.3376, 0.4045, 0.5347], ["O", 0.391, 0.8312, 0.5481], ["O", 0.6785, 0.9944, 0.6754], ["O", 0.1271, 0.6297, 0.4358], ["O", 0.4682, 0.3307, 0.6518], ["Si", 0.2108, 0.3535, 0.5519], ["Al", 0.8276, 0.8928, 0.4892], ["Al", 0.3239, 0.4909, 0.8241], ["O", 0.1604, 0.279, 0.7509], ["Si", 0.3899, 0.1809, 0.9195], ["O", 0.9164, 0.78, 0.8584], ["O", 0.7837, 0.2944, 0.463], ["Al", 0.4188, 0.35, 0.4925], ["O", 0.7006, 0.3596, 0.7812], ["Si", 0.9789, 0.1941, 0.6478], ["O", 0.309, 0.2532, 0.4675], ["O", 0.9011, 0.2769, 0.7437], ["Si", 0.3541, 0.6171, 0.9121], ["O", 0.8028, 0.9965, 0.5918], ["O", 0.2994, 0.7882, 0.4627], ["O", 0.9869, 0.6151, 0.5368], ["O", 0.921, 0.6509, 0.6843], ["O", 0.927, 0.3856, 0.8158], ["Al", 0.9638, 0.0781, 0.8351], ["O", 0.9189, 0.0124, 0.8866], ["O", 0.4424, 0.2493, 0.961], ["O", 0.2527, 0.0043, 0.5133], ["O", 0.6362, 0.1166, 0.4396], ["O", 0.775, 0.2216, 0.9191], ["Al", 0.9668, 0.4718, 0.5157], ["O", 0.0104, 0.2037, 0.9482], ["Al", 0.1158, 0.1353, 0.9083], ["O", 0.1442, 0.9649, 0.9102], ["O", 0.4799, 0.9638, 0.6264], ["O", 0.8729, 0.7502, 0.7627], ["O", 0.1511, 0.7115, 0.715], ["Al", 0.2267, 0.0455, 0.6474], ["O", 0.623, 0.1268, 0.9926], ["Si", 0.6119, 0.6755, 0.9341], ["O", 0.2599, 0.4085, 0.684], ["O", 0.9125, 0.2415, 0.6035], ["O", 0.2507, 0.2195, 0.9117], ["Al", 0.2976, 0.9125, 0.9272], ["O", 0.9839, 0.0988, 0.5317], ["O", 0.8346, 0.1611, 0.8138], ["Al", 0.4537, 0.2653, 0.8302], ["O", 0.0584, 0.1901, 0.8591], ["O", 0.6776, 0.0805, 0.8671], ["Al", 0.2834, 0.6941, 0.7468], ["Al", 0.7507, 0.7576, 0.8515], ["O", 0.6981, 0.9615, 0.5178], ["O", 0.7306, 0.18, 0.5417], ["O", 0.3215, 0.7585, 0.6186], ["Al", 0.6436, 0.4706, 0.8207], ["O", 0.3135, 0.2349, 0.8098], ["O", 0.2772, 0.067, 0.7501], ["Si", 0.8421, 0.2988, 0.7878], ["Si", 0.3158, 0.0784, 0.554], ["Al", 0.2445, 0.7234, 0.6674], ["O", 0.9488, 0.4835, 0.4629], ["O", 0.554, 0.7779, 0.6608], ["Al", 0.7115, 0.748, 0.7725], ["O", 0.4857, 0.2389, 0.8838], ["O", 0.1182, 0.1238, 0.4489], ["O", 0.0384, 0.3221, 0.6699], ["O", 0.5947, 0.7196, 0.7387], ["Si", 0.9782, 0.6237, 0.64], ["Al", 0.9944, 0.8717, 0.9012], ["O", 0.6968, 0.6329, 0.8166], ["O", 0.9837, 0.7991, 0.949], ["Al", 0.1485, 0.435, 0.6459]]}, "structure_after_r2scan": {"lattice_angstrom": [[10.88, 0.0, 0.0], [0.0, 10.88, 0.0], [0.0, 0.0, 32.24]], "sites_fractional": [["Si", 0.0312, 0.0205, 0.4194], ["Si", 0.2415, 0.2257, 0.4234], ["Si", 0.0169, 0.5262, 0.4207], ["Si", 0.2353, 0.7216, 0.4222], ["Si", 0.523, 0.0138, 0.4233], ["Si", 0.731, 0.2243, 0.4231], ["Si", 0.5328, 0.5315, 0.4236], ["Si", 0.7368, 0.7403, 0.4197], ["Si", 0.1271, 0.3728, 0.3837], ["Si", 0.3771, 0.118, 0.3804], ["Si", 0.1348, 0.8721, 0.3803], ["Si", 0.3812, 0.6229, 0.3803], ["Si", 0.6279, 0.3754, 0.3825], ["Si", 0.878, 0.125, 0.3809], ["Si", 0.6238, 0.8748, 0.379], ["Si", 0.877, 0.6295, 0.3784], ["Si", 0.0023, 0.2528, 0.3385], ["Si", 0.2534, 0.9984, 0.3369], ["Si", 0.001, 0.7544, 0.3372], ["Si", 0.2524, 0.4967, 0.3388], ["Si", 0.4999, 0.2526, 0.3389], ["Si", 0.7522, 0.9992, 0.3378], ["Si", 0.4982, 0.7513, 0.337], ["Si", 0.7519, 0.4986, 0.338], ["Si", 0.125, 0.125, 0.2953], ["Si", 0.375, 0.375, 0.2953], ["Si", 0.125, 0.625, 0.2953], ["Si", 0.375, 0.875, 0.2953], ["Si", 0.625, 0.125, 0.2953], ["Si", 0.875, 0.375, 0.2953], ["Si", 0.625, 0.625, 0.2953], ["Si", 0.875, 0.875, 0.2953], ["Si", 0.0, 0.0, 0.2531], ["Si", 0.25, 0.25, 0.2531], ["Si", 0.0, 0.5, 0.2531], ["Si", 0.25, 0.75, 0.2531], ["Si", 0.5, 0.0, 0.2531], ["Si", 0.75, 0.25, 0.2531], ["Si", 0.5, 0.5, 0.2531], ["Si", 0.75, 0.75, 0.2531], ["Si", 0.125, 0.375, 0.2109], ["Si", 0.375, 0.125, 0.2109], ["Si", 0.125, 0.875, 0.2109], ["Si", 0.375, 0.625, 0.2109], ["Si", 0.625, 0.375, 0.2109], ["Si", 0.875, 0.125, 0.2109], ["Si", 0.625, 0.875, 0.2109], ["Si", 0.875, 0.625, 0.2109], ["Si", 0.0, 0.25, 0.1687], ["Si", 0.25, 0.0, 0.1687], ["Si", 0.0, 0.75, 0.1687], ["Si", 0.25, 0.5, 0.1687], ["Si", 0.5, 0.25, 0.1687], ["Si", 0.75, 0.0, 0.1687], ["Si", 0.5, 0.75, 0.1687], ["Si", 0.75, 0.5, 0.1687], ["Si", 0.125, 0.125, 0.1265], ["Si", 0.375, 0.375, 0.1265], ["Si", 0.125, 0.625, 0.1265], ["Si", 0.375, 0.875, 0.1265], ["Si", 0.625, 0.125, 0.1265], ["Si", 0.875, 0.375, 0.1265], ["Si", 0.625, 0.625, 0.1265], ["Si", 0.875, 0.875, 0.1265], ["Si", 0.9963, 0.9987, 0.0852], ["Si", 0.2479, 0.2559, 0.0841], ["Si", 0.0022, 0.497, 0.0803], ["Si", 0.2483, 0.7484, 0.0855], ["Si", 0.5041, 0.9987, 0.0886], ["Si", 0.7516, 0.2524, 0.0817], ["Si", 0.4975, 0.5035, 0.0823], ["Si", 0.749, 0.7491, 0.0827], ["Si", 0.1336, 0.3714, 0.0336], ["Si", 0.3811, 0.1239, 0.0496], ["Si", 0.1119, 0.8627, 0.0451], ["Si", 0.3702, 0.6331, 0.0397], ["Si", 0.6198, 0.3785, 0.0388], ["Si", 0.8813, 0.1206, 0.0394], ["Si", 0.6192, 0.8815, 0.0434], ["Si", 0.8743, 0.6278, 0.0384], ["Si", 0.0515, 0.1924, 0.998], ["Si", 0.2506, 0.9923, 0.0156], ["Si", 0.0154, 0.7342, 0.9937], ["Si", 0.233, 0.5351, 0.9937], ["Si", 0.5138, 0.2188, 0.0029], ["Si", 0.7264, 0.0181, 0.0004], ["Si", 0.4602, 0.7987, 0.0022], ["Si", 0.7556, 0.4955, 0.9971], ["O", 0.5886, 0.5288, 0.6874], ["O", 0.3067, 0.7466, 0.9123], ["O", 0.5015, 0.592, 0.9111], ["O", 0.5674, 0.2732, 0.5048], ["Al", 0.2492, 0.8333, 0.5778], ["Al", 0.0366, 0.3384, 0.7257], ["Al", 0.5933, 0.116, 0.5247], ["O", 0.1475, 0.4292, 0.8264], ["O", 0.629, 0.7993, 0.5763], ["O", 0.7189, 0.3962, 0.6238], ["Si", 0.3314, 0.9499, 0.7282], ["Al", 0.9769, 0.8011, 0.8036], ["O", 0.8821, 0.1283, 0.6784], ["Al", 0.7777, 0.0481, 0.9095], ["O", 0.2495, 0.9279, 0.6853], ["O", 0.4718, 0.9568, 0.7108], ["O", 0.1638, 0.0901, 0.9885], ["O", 0.5534, 0.1663, 0.8015], ["Si", 0.5506, 0.9245, 0.6692], ["O", 0.3369, 0.8945, 0.9838], ["O", 0.6953, 0.0916, 0.7521], ["O", 0.3956, 0.0225, 0.9159], ["Al", 0.7399, 0.1107, 0.6989], ["O", 0.381, 0.6629, 0.7012], ["Si", 0.7352, 0.8905, 0.5636], ["O", 0.4453, 0.0894, 0.5444], ["O", 0.7668, 0.9681, 0.9552], ["Al", 0.6182, 0.3848, 0.6636], ["O", 0.3142, 0.5422, 0.8668], ["O", 0.3191, 0.8387, 0.7607], ["O", 0.1054, 0.8122, 0.5589], ["O", 0.7971, 0.8219, 0.4564], ["O", 0.8342, 0.4071, 0.5407], ["O", 0.6911, 0.7417, 0.8992], ["O", 0.1818, 0.3494, 0.5967], ["Al", 0.8486, 0.3843, 0.5968], ["O", 0.4729, 0.9628, 0.4679], ["O", 0.6373, 0.6364, 0.4357], ["O", 0.9662, 0.478, 0.6178], ["O", 0.1365, 0.5978, 0.6409], ["O", 0.8453, 0.3951, 0.9764], ["O", 0.0118, 0.9537, 0.8064], ["Al", 0.5971, 0.2317, 0.7502], ["Si", 0.3629, 0.3021, 0.6775], ["Al", 0.8949, 0.3179, 0.9331], ["O", 0.6795, 0.3735, 0.8616], ["O", 0.9366, 0.7188, 0.6065], ["Al", 0.6854, 0.0515, 0.8075], ["O", 0.1183, 0.628, 0.9853], ["Si", 0.5365, 0.6612, 0.697], ["Al", 0.7282, 0.311, 0.5136], ["O", 0.2618, 0.9977, 0.5925], ["O", 0.2793, 0.5555, 0.7774], ["Al", 0.1172, 0.5315, 0.7872], ["O", 0.4768, 0.4816, 0.4662], ["O", 0.4151, 0.2765, 0.7306], ["O", 0.7115, 0.8706, 0.8114], ["Al", 0.0293, 0.3535, 0.8531], ["Al", 0.6564, 0.2339, 0.8828], ["Al", 0.8574, 0.1136, 0.5698], ["O", 0.8622, 0.8258, 0.5397], ["Al", 0.0002, 0.6594, 0.7303], ["Si", 0.2961, 0.2218, 0.7595], ["O", 0.0335, 0.4955, 0.7422], ["O", 0.1999, 0.1788, 0.5393], ["O", 0.0907, 0.3791, 0.5207], ["O", 0.2996, 0.5214, 0.9487], ["Al", 0.4817, 0.8158, 0.5993], ["O", 0.534, 0.7748, 0.9595], ["O", 0.9945, 0.9642, 0.4664], ["Si", 0.9781, 0.7385, 0.5587], ["Al", 0.0921, 0.0664, 0.5018], ["O", 0.4868, 0.431, 0.8165], ["O", 0.0786, 0.6863, 0.7878], ["O", 0.6873, 0.5826, 0.9627], ["O", 0.9786, 0.4023, 0.8998], ["O", 0.0835, 0.0881, 0.6377], ["Al", 0.3653, 0.8753, 0.4955], ["O", 0.3106, 0.1686, 0.667], ["O", 0.6547, 0.2569, 0.6993], ["O", 0.3374, 0.3805, 0.5354], ["O", 0.3889, 0.8266, 0.5486], ["O", 0.682, 0.9811, 0.6755], ["O", 0.1268, 0.6231, 0.4338], ["O", 0.4747, 0.3354, 0.6488], ["Si", 0.2036, 0.3348, 0.5483], ["Al", 0.8516, 0.923, 0.4927], ["Al", 0.3182, 0.46, 0.8212], ["O", 0.1664, 0.2734, 0.7468], ["Si", 0.3884, 0.1703, 0.9177], ["O", 0.9207, 0.7734, 0.857], ["O", 0.7899, 0.2727, 0.466], ["Al", 0.4271, 0.3524, 0.4923], ["O", 0.6986, 0.351, 0.7791], ["Si", 0.9811, 0.1851, 0.649], ["O", 0.3285, 0.2661, 0.4607], ["O", 0.9053, 0.2703, 0.7447], ["Si", 0.3514, 0.6035, 0.9092], ["O", 0.7938, 0.9866, 0.5947], ["O", 0.2947, 0.7705, 0.4646], ["O", 0.9826, 0.6186, 0.5321], ["O", 0.9254, 0.6402, 0.6828], ["O", 0.912, 0.3809, 0.8171], ["Al", 0.9595, 0.0721, 0.8354], ["O", 0.9156, 0.0023, 0.8859], ["O", 0.4402, 0.2384, 0.9592], ["O", 0.2419, 0.9825, 0.5118], ["O", 0.6314, 0.1138, 0.4373], ["O", 0.7754, 0.2111, 0.9193], ["Al", 0.9657, 0.4727, 0.5128], ["O", 0.0108, 0.1993, 0.9477], ["Al", 0.1143, 0.1292, 0.9077], ["O", 0.1419, 0.9577, 0.9088], ["O", 0.4845, 0.9569, 0.6259], ["O", 0.8763, 0.7454, 0.7612], ["O", 0.1551, 0.703, 0.7124], ["Al", 0.2328, 0.0463, 0.6475], ["O", 0.6246, 0.1253, 0.9905], ["Si", 0.6081, 0.6716, 0.9326], ["O", 0.2596, 0.4087, 0.6776], ["O", 0.9163, 0.2308, 0.604], ["O", 0.2505, 0.2111, 0.9086], ["Al", 0.296, 0.8997, 0.9247], ["O", 0.9546, 0.069, 0.5296], ["O", 0.8306, 0.1529, 0.8133], ["Al", 0.4693, 0.2716, 0.8294], ["O", 0.052, 0.1857, 0.859], ["O", 0.6757, 0.0729, 0.8666], ["Al", 0.282, 0.6909, 0.7476], ["Al", 0.7548, 0.7511, 0.8515], ["O", 0.701, 0.9728, 0.5194], ["O", 0.7253, 0.1868, 0.5491], ["O", 0.3214, 0.7562, 0.6196], ["Al", 0.6489, 0.4664, 0.8198], ["O", 0.3225, 0.2765, 0.8072], ["O", 0.3024, 0.0744, 0.7551], ["Si", 0.8385, 0.29, 0.7876], ["Si", 0.3015, 0.071, 0.5497], ["Al", 0.2502, 0.698, 0.6662], ["O", 0.9396, 0.4834, 0.4602], ["O", 0.5541, 0.7686, 0.6604], ["Al", 0.7155, 0.7433, 0.7723], ["O", 0.4858, 0.2291, 0.8823], ["O", 0.129, 0.1262, 0.4452], ["O", 0.0369, 0.3139, 0.6706], ["O", 0.5978, 0.7163, 0.7388], ["Si", 0.9815, 0.6141, 0.6384], ["Al", 0.995, 0.8642, 0.9011], ["O", 0.705, 0.6267, 0.8159], ["O", 0.9813, 0.7932, 0.9489], ["Al", 0.1393, 0.4226, 0.6409]]}, "definitions": "The barrier for holes is the channel's valence edge less the insulator's, and that for electrons is the insulator's conduction edge less the channel's. By our own rule, the glass's valence edge passes over one filled level for every 20 anions, which in oxides usually puts it 0.2 to 0.7 eV under the highest, and with nitrogen can put it further. Its conduction edge passes over up to as many empty levels that are spread over fewer than ten atoms.", "run_times": ["r²SCAN and HSE06 on the channel's crystal in our DFT code (8 atoms): 26 s on 16 vCPUs (Intel Xeon).", "melt, quench and vibrations of the glass with PET-MAD, 6 runs (122 atoms): 1,939 to 2,261 s each on 4 vCPUs (AMD EPYC, Intel Xeon).", "r²SCAN relaxation of the glass in our DFT code, 6 runs (122 atoms): 97 to 336 s each on 16 vCPUs (AMD EPYC, Intel Xeon).", "levels of the glass in our DFT code, once with HSE06 and twice with dielectric-dependent PBE0, 6 runs (122 atoms): 254 to 381 s each on 16 vCPUs (Intel Xeon).", "melt and quench of the insulator on the channel with PET-MAD, 10 runs (239 atoms): 559 to 1,452 s each on 16 vCPUs (AMD EPYC, Intel Xeon).", "r²SCAN relaxation of the stack in our DFT code, 10 runs (239 atoms): 75 to 259 s each on 16 vCPUs (AMD EPYC, Intel Xeon)."]}